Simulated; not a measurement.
{"formula": "CaMgAg", "space_group": "C2/m", "property": "optical response and colour of a metal", "method": {"name": "r²SCAN", "program": "dft", "known_error": "In our tests on 21 metals, its reflectance near 633 nm missed the measured one by 4 percentage points in the median, but by 19 to 28 in copper, TiN and AuAl₂, and in an earlier test by 38 in VN."}, "notes": ["The spectrum is that of independent particles, without local fields or spin–orbit coupling. The free electrons' damping isn't calculated, but taken as 0.1 eV. The transitions between bands are smeared by 0.1 eV, and their lifetimes, which would smooth peaks and dips, are left out.", "A reflectance is a flat surface's at normal incidence, and the colour is that of its mirror reflection in daylight. They and ε are means over polarisations. The film is free-standing and has that mean ε, and the sunlight is AM1.5G. The sphere is far smaller than the wavelength, and a value for a range is a mean over photon energy.", "r²SCAN puts the filled d bands of Ag too high, so any transitions from them begin too low, in a true metal by some tenths of an eV.", "The lowest plasmon is taken as the first energy at which ε₁ rises through zero with an ε₂ under 2, or under 5 if that zero is sharp. The strongest peak of energy loss can lie far higher. Over 8 eV ε₁ often grazes zero, so the plasmon can be many eV wide, and another zero could have counted. Its energy hasn't been tested against measurement."], "caution": "The crystal's structure or ground state is in some doubt; see the notes after the results.", "structure": {"cell": {"a": 11.003, "b": 4.306, "c": 7.712, "beta": 123.28}, "sites": [["Ca", "4i", 0.0719, 0, 0.3268], ["Mg", "4i", 0.3193, 0, 0.9211], ["Ag", "4i", 0.3575, 0, 0.32]], "relaxed_in": "r²SCAN", "starting_structure": "a guess, made by putting other elements into another crystal's structure, and relaxing or resizing it with learned potentials"}, "values": {"unscreened_plasma_energy_of_free_electrons_eV": 5.18, "least_unscreened_plasma_energy_over_polarisations_eV": 4.36, "polarisation_of_plasmon_and_onset": "in the direction in which the crystal conducts best", "lowest_plasmon_eV": 8.79, "interband_onset_eV": null, "reflectance_percent": {"450 nm": 75, "550 nm": 80, "633 nm": 79, "650 nm": 79}, "permittivity_at_633_nm": {"ε1": -15, "ε2": 8.8}, "interband_ε2": {"0.5 eV": 89, "0.75 eV": 44, "1 eV": 29, "1.25 eV": 25, "1.5 eV": 15, "2 eV": 8.0, "3 eV": 2.8, "5 eV": 2.7}, "plasmonic_quality_−ε1/ε2_at_633_nm": 1.7, "colour_CIELAB": {"L*": 92, "a*": -1, "b*": 3, "C*": 4}, "sunlight_absorbed_by_an_opaque_piece_percent": 20, "daylight_through_a_10_nm_film_percent": 43, "width_of_hyperbolic_range_eV": 0.0, "absorption_of_a_small_sphere_in_water_um2_per_um3": {"400 to 700 nm": 32, "700 to 1350 nm": 3.2}, "mean_interband_ε2_from_800_to_2500_nm": 35}, "ground_state": {"method": "r²SCAN", "program": "dft", "energy_above_hull_meV_per_atom": 29, "magnetic_order": "none"}, "notes_on_the_results": {"notes": ["The free electrons' plasma energy is 5.18 eV (5.8 nearly perpendicular to the ab plane, 5.3 along b and 4.4 at 4° from a). The plasmon is given for light polarised in the direction in which the crystal conducts best. With the transitions between bands, the lowest plasmon lies at 8.79 eV, where that polarisation's ε₁ rises through zero and ε₂, with the free electrons' part, is 0.63.", "Up to 8 eV, the mean ε₂ of the transitions between bands has a local peak of 3.2 at 5.4 eV. For light polarised in the direction in which the crystal conducts best, the ε₂ of the transitions between bands is already over 1 at 0.3 eV, the lowest energy that is looked at, so no onset is given. A clear window, in which it stays under 1 just above the plasmon, is looked for only where the plasmon lies under 5 eV.", "At 633 nm, depending on the polarisation, the reflectance runs from 74 to 84%, a contrast of 10 points.", "Between 0.5 and 5 eV, a small sphere of it in water absorbs with its most prominent peak at 3.68 eV, where its cross-section for each volume is 172 μm² per μm³ and ε is −3.1 + 1.9i for the polarisation that absorbs most. The sphere's plasmon needs ε₁ near −3.5 and a small ε₂.", "From 4.70 eV to 5.41 eV, ε₁ is negative for one polarisation and positive for another. But to count as hyperbolic it has to be larger in size than ε₂ in both, and no such range is 0.05 eV wide. Within that stretch it comes nearest at 5.16 eV, where ε is −1.1 + 2.9i at 45° from c and 0.47 + 2.8i at 12° from a.", "The remaining notes are on the crystal's structure and ground state.", "The crystal lies 29 meV per atom above another structure of this formula, one from OQMD in space group Pnma."]}, "run_times": {"this_property": ["r²SCAN single point with independent-particle optics (6 atoms, 400 k-points, 200-point k-mesh for the optics, 94 bands, k·p interpolation between the k-points): 3.1 min on 4 vCPUs (Intel Xeon)."]}}